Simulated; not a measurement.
{"formula": "Cs2MnSe2", "space_group": "Ibam", "property": "phonon spectrum", "method": {"name": "harmonic phonons by finite displacements in r²SCAN+rVV10", "program": "The DFT code for the forces and phonopy 4.13 for the interpolation, with our own scripts for the force constants and sums", "known_error": "In our tests of r²SCAN on magnetic insulators, mostly with a U, the highest optical frequency at Γ, without any longitudinal shift, was typically 1% from the measured one and at worst 35% (17 crystals), and the entropy, which lacks the spins' part, up to 22% too low (4)."}, "notes": ["The force constants are from frozen waves at 5 distinct wavevectors, on a superlattice that is at least 13 Å across.", "The LO–TO splitting is from Born charges and ε∞ found by perturbation theory with PBEsol+U, on the crystal as relaxed in PBEsol+U, with a U of 3.9 eV on Mn, so the longitudinal modes and the highest frequency are less sure than the rest.", "The optical frequencies at Γ are without the shift of the longitudinal modes.", "The sums over the modes are given whether or not the crystal survives to each temperature, and leave out anharmonicity, thermal expansion and the spins' part.", "An instability between the calculated wavevectors could be missed, as could a weak one to a uniform strain.", "The Debye temperature is that of a Debye spectrum with the same mean frequency, and can lie far from the usual one, which rests on the sound waves.", "The dispersion's lines are in the reciprocal axes of the conventional cell, and run from Γ up to the wave that doubles the primitive cell. A point with * is interpolated, which is least sure for the lowest branches, and can make a real mode imaginary. At ζ = 0 the longitudinal modes have their shift for that direction.", "Wavevectors q are in the reciprocal axes of the conventional cell. After ≡ comes the shortest equivalent one.", "The remaining notes are on the crystal's structure and ground state.", "Without a U, the gap in r²SCAN+rVV10 of a compound with moments on an open d shell can be several times too narrow.", "r²SCAN+rVV10 can choose the wrong magnetic order, or give one to a crystal that really has none."], "caution": "Some of these results are doubtful; see the notes after them.", "values": {"has_imaginary_modes": null, "highest_frequency_cm-1": 232, "optical_frequencies_at_gamma_cm-1": [46, 48, 51, 52, 53, 55, 65, 65, 66, 66, 75, 78, 84, 88, 90, 95, 98, 103, 119, 152, 174, 181, 181, 199, 213, 217, 226], "highest_longitudinal_frequency_at_gamma_cm-1": 232, "frequencies_at_zone_boundary_cm-1": {"q = (0, 0, 1) ≡ (0, 1, 0)": [4, 8, 13, 42, 43, 47, 54, 57, 59, 60, 70, 72, 75, 81, 81, 84, 87, 90, 95, 96, 97, 117, 152, 176, 181, 181, 200, 217, 227, 230], "q = (1/2, 1/2, 0)": [28, 28, 33, 38, 42, 48, 49, 52, 56, 58, 64, 66, 75, 81, 83, 85, 89, 94, 95, 98, 100, 120, 152, 177, 181, 181, 199, 215, 224, 230], "q = (1/2, 0, 1/2)": [37, 37, 40, 40, 49, 49, 52, 52, 60, 60, 64, 64, 71, 71, 80, 80, 91, 91, 96, 96, 110, 110, 168, 168, 185, 185, 214, 214, 218, 218], "q = (0, 1/2, 1/2)": [39, 39, 41, 41, 48, 48, 52, 52, 56, 56, 68, 68, 75, 75, 79, 79, 88, 88, 93, 93, 109, 109, 167, 167, 185, 185, 212, 212, 223, 223]}, "dispersion_cm-1": {"(ζ, 0, 0)": {"ζ = 0": [0, 0, 0, 46, 48, 51, 52, 53, 55, 65, 65, 66, 66, 78, 84, 88, 90, 93, 95, 98, 106, 119, 152, 174, 181, 181, 199, 217, 226, 227], "ζ = 1/2*": [23, 28, 34, 41, 44, 45, 49, 52, 55, 63, 64, 66, 70, 83, 84, 85, 90, 95, 95, 98, 99, 119, 152, 177, 181, 181, 199, 216, 223, 230], "ζ = 1": [4, 8, 13, 42, 43, 47, 54, 57, 59, 60, 70, 72, 75, 81, 81, 84, 87, 90, 95, 96, 97, 117, 152, 176, 181, 181, 200, 217, 227, 230]}, "(0, ζ, 0)": {"ζ = 0": [0, 0, 0, 46, 48, 51, 52, 53, 58, 65, 65, 66, 66, 75, 78, 86, 88, 95, 98, 103, 105, 119, 152, 174, 181, 181, 199, 213, 226, 231], "ζ = 1/2*": [2, 8, 29, 33, 46, 48, 49, 58, 61, 62, 66, 69, 69, 79, 79, 86, 87, 95, 97, 99, 100, 118, 152, 175, 181, 181, 200, 215, 227, 230], "ζ = 1": [4, 8, 13, 42, 43, 47, 54, 57, 59, 60, 70, 72, 75, 81, 81, 84, 87, 90, 95, 96, 97, 117, 152, 176, 181, 181, 200, 217, 227, 230]}, "(0, 0, ζ)": {"ζ = 0": [0, 0, 0, 46, 48, 51, 52, 53, 55, 65, 65, 66, 66, 75, 84, 88, 88, 90, 95, 98, 103, 119, 152, 174, 181, 181, 213, 217, 226, 232], "ζ = 1/2*": [30, 37, 41, 46, 46, 50, 51, 53, 59, 60, 68, 68, 69, 75, 79, 81, 88, 89, 92, 93, 107, 110, 167, 168, 185, 185, 212, 214, 219, 226], "ζ = 1": [4, 8, 13, 42, 43, 47, 54, 57, 59, 60, 70, 72, 75, 81, 81, 84, 87, 90, 95, 96, 97, 117, 152, 176, 181, 181, 200, 217, 227, 230]}}, "density_of_states": {"bin_width_cm-1": 20, "percent_of_modes": [1, 9, 20, 18, 16, 9, 0, 2, 5, 7, 7, 6]}, "mean_frequency_cm-1": 102, "mean_frequency_by_element_cm-1": {"Cs": 58, "Mn": 164, "Se": 115}, "debye_temperature_of_the_mean_frequency_K": 195, "widest_gap_cm-1": 32, "branch_groups": [{"branches": 22, "range_cm-1": [0, 120], "kinetic_energy_percent": {"Cs": 54, "Se": 36}}, {"branches": 4, "range_cm-1": [152, 185], "kinetic_energy_percent": {"Se": 67, "Mn": 32}}, {"branches": 4, "range_cm-1": [199, 232], "kinetic_energy_percent": {"Mn": 66, "Se": 34}}], "zero_point_energy_meV_per_atom": 18.9, "vibrational_free_energy_meV_per_atom": {"50 K": 17, "100 K": 8, "200 K": -24, "298 K": -68, "600 K": -248, "1000 K": -545}, "vibrational_entropy_J_per_K_mol_atoms": {"50 K": 10.7, "100 K": 22.8, "200 K": 38.2, "298 K": 47.8, "600 K": 64.9, "1000 K": 77.6}, "isochoric_heat_capacity_J_per_K_mol_atoms": {"50 K": 14.2, "100 K": 20.4, "200 K": 23.5, "298 K": 24.3, "600 K": 24.8, "1000 K": 24.9}, "isochoric_specific_heat_at_298_K_J_per_g_K": 0.254, "mean_on_site_force_constant_N_per_m": {"Cs": 29, "Mn": 99, "Se": 76}, "rms_displacement_along_one_axis_at_298_K_Å": null, "rms_displacement_along_one_axis_at_0_K_Å": null, "rms_displacement_by_axis_at_298_K_Å": null}, "structure": {"cell": {"a": 7.535, "b": 14.323, "c": 6.596}, "sites": [["Cs", "8j", 0.1612, 0.3512, 0], ["Mn", "4a", 0, 0, 0.25], ["Se", "8j", 0.1796, 0.0972, 0]], "relaxed_in": "r²SCAN+rVV10", "starting_structure": "a measured one from the Crystallography Open Database"}, "ground_state": {"method": "r²SCAN+rVV10", "program": "dft", "energy_above_hull_meV_per_atom": 0, "magnetic_order": "antiferromagnetic"}, "notes_on_the_results": {"notes": ["The mode of 4 cm⁻¹ at the zone-boundary point q = (0, 0, 1) ≡ (0, 1, 0) is within the calculation's noise of zero, and so might be imaginary.", "The zone's boundary is listed only where a wave doubles the cell. The softest mode there has 52% of its kinetic energy on Cs, 36% on Se and 12% on Mn, and moves the atoms mostly along c.", "A mode at Γ or on the zone's boundary is too soft, beside the calculation's noise, to be sure of its frequency or that it's real, so the displacements are unsettled and may be far off, and the sums at 50 to 200 K are less sure than the rest.", "The forces are those of its calculated antiferromagnetic order at 0 K."]}, "run_times": {"this_property": ["r²SCAN+rVV10 single point (10 atoms, 4×4×4 k-mesh, spin-polarised): 43 s on 4 vCPUs (AMD EPYC).", "r²SCAN+rVV10 single point, 41 runs (spin-polarised): from 18 s (10 atoms, 4×4×4 k-mesh) to 63 s (20 atoms, 32 k-points) on 16 vCPUs (AMD EPYC), summing to 25 min.", "PBEsol+U single point (10 atoms, 32 k-points, spin-polarised): 16 s on 4 vCPUs (AMD EPYC).", "PBEsol+U relaxation (10 atoms, 32 k-points, spin-polarised, 5 steps): 31 s on 4 vCPUs (AMD EPYC).", "PBEsol+U relaxation (10 atoms, 120 k-points, spin-polarised, 2 steps): 14 s on 16 vCPUs (AMD EPYC).", "PBEsol+U single point with band energies (10 atoms, 120 k-points, bands at 61 k-points, spin-polarised): 23 s on 16 vCPUs (AMD EPYC).", "PBEsol+U single point with band energies (10 atoms, 120 k-points, bands at 11 k-points, spin-polarised): 34 s on 4 vCPUs (AMD EPYC).", "PBEsol+U DFPT permittivity and Born charges with their ground state (10 atoms, 48 k-points, further k-points of its own for the field's response, spin-polarised): 39 s on 16 vCPUs (AMD EPYC).", "phonopy, phonon spectrum and thermal properties from given force constants (10 atoms): 3 s on 4 vCPUs (AMD EPYC).", "phonopy, phonon density of states from given force constants (10 atoms): 2 s on 4 vCPUs (AMD EPYC).", "phonopy, phonon dispersion from given force constants (10 atoms): 2 s on 4 vCPUs (AMD EPYC).", "Together these used 7.2 vCPU-hours."]}}